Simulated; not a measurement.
{"formula": "CaBiO3", "space_group": "R3", "property": "large polarons", "method": {"name": "r²SCAN, by Fröhlich's model and Feynman's solution of it, from the band masses, the Born charges and the vibrations at Γ", "program": "dft", "known_error": "In our tests on six simple semiconductors and halides, the electrons' coupling lay within 20% of the value that follows from measurements in five (listed by Devreese, arXiv:cond-mat/0004497) and was half of it in CuCl (whose measured phonon we took from memory), and holes, edges of d or f bands and compounds of Pb, Bi or Po weren't tested."}, "notes": ["Spin–orbit coupling is left out. Where an edge is made of the levels of Bi, other than s levels, it can change that carrier's mass severalfold, and the other values change with the mass.", "Masses are in electron masses, at the polar phonons' energy from each band edge, and α is the Fröhlich coupling. The model leaves out short-range forces, which can trap a carrier whatever its α.", "Here k is in the reciprocal vectors of the cell that is given.", "The remaining notes are on the crystal's structure and ground state.", "The gap in r²SCAN is typically 20 to 30% too narrow, by our tests."], "caution": "Some of these results are doubtful; see the notes after them.", "values": {"electron_frohlich_coupling": null, "electron_polaron_binding_meV": null, "electron_polaron_mass_m_e": null, "hole_frohlich_coupling": 6.9, "hole_polaron_binding_meV": null, "hole_polaron_mass_m_e": null, "mean_longitudinal_polar_phonon_meV": 56}, "structure": {"cell": {"a": 5.853, "c": 15.031}, "sites": [["Ca", "3a", 0, 0, 0], ["Ca", "3a", 0, 0, 0.2766], ["Bi", "3a", 0, 0, 0.4905], ["Bi", "3a", 0, 0, 0.78], ["O", "9b", 0.0572, 0.7138, 0.5566], ["O", "9b", 0.0695, 0.3779, 0.0656]], "relaxed_in": "r²SCAN", "starting_structure": "a calculated one from the Open Quantum Materials Database"}, "ground_state": {"method": "r²SCAN", "program": "dft", "energy_above_hull_meV_per_atom": 12, "magnetic_order": "none"}, "notes_on_the_results": {"notes": ["ε∞ is 4.69 and ε₀ is 21.8, and 1/ε∞ − 1/ε₀, as a mean over directions, is 0.166. The longitudinal polar modes that screen most lie between 33 and 73 meV.", "Electrons, at Γ: the conductivity mass is 4.2, and α uses ⟨√m⟩² = 4.4. Summed over the polar modes, α is 5.57, and with a mean phonon of 56 meV the length √(ħ/2mω) is 3.9 Å. The polaron is bound by 342 meV, and its mass is 28. The polaron's binding and mass are unsure, since so strongly coupled a carrier may well trap itself and hop, which a large polaron's model doesn't describe. None of these numbers for the electrons counts as a value, since in r²SCAN another valley at the zone-boundary point k = (0, 0.5, 1), or a flat stretch of the band, lies within 0.05 eV of their edge, and the model leaves that out.", "Holes, at the zone-boundary point k = (0, 0, 1.5): the conductivity mass is 5.1, and α uses ⟨√m⟩² = 6.8. Summed over the polar modes, α is 6.90, and with a mean phonon of 56 meV the length √(ħ/2mω) is 3.2 Å. The polaron is bound by 443 meV, and its mass is 430. With the band's anisotropy, the coupling is taken to add to the polaron's mass as α = 9.52 would in a round band. By direction and band, the masses run from about 2.0 to 15 or more, so one mass stands for them only roughly. The polaron's binding and mass count as no value, since so strongly coupled a carrier may well trap itself and hop, which a large polaron's model doesn't describe.", "The remaining notes are on the crystal's structure and ground state.", "Another structure of this formula, one from OQMD in space group R3 too but with its atoms arranged differently, lies 12 meV per atom below the crystal."]}, "run_times": {"this_property": ["r²SCAN DFPT Γ-point phonons, permittivity and Born charges with their ground state (10 atoms, 100 k-points, further k-points of its own for the field's response): 25 s on 16 vCPUs (AMD EPYC).", "r²SCAN single point with band energies, 5 runs (10 atoms, 4×4×4 k-mesh): from 8 s (bands at 15 k-points) to 22 s (bands at 77 k-points) on 4 vCPUs (AMD EPYC), summing to 72 s.", "Together these used 11 vCPU-minutes."]}}